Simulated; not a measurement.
{"formula": "ScZrSb2", "space_group": "I4_1/amd", "property": "optical response and colour of a metal", "method": {"name": "r²SCAN+rVV10", "program": "dft", "known_error": "In our tests on 21 metals, its reflectance near 633 nm missed the measured one by 4 percentage points in the median, but by 19 to 28 in copper, TiN and AuAl₂, and in an earlier test by 38 in VN."}, "notes": ["The spectrum is that of independent particles, without local fields or spin–orbit coupling. The free electrons' damping isn't calculated, but taken as 0.1 eV. The transitions between bands are smeared by 0.1 eV, and their lifetimes, which would smooth peaks and dips, are left out.", "A reflectance is a flat surface's at normal incidence, and the colour is that of its mirror reflection in daylight. They and ε are means over polarisations. The film is free-standing and has that mean ε, and the sunlight is AM1.5G. The sphere is far smaller than the wavelength, and a value for a range is a mean over photon energy.", "The lowest plasmon is taken as the first energy at which ε₁ rises through zero with an ε₂ under 2, or under 5 if that zero is sharp. The strongest peak of energy loss can lie far higher. Over 8 eV ε₁ often grazes zero, so the plasmon can be many eV wide, and another zero could have counted. Its energy hasn't been tested against measurement."], "values": {"unscreened_plasma_energy_of_free_electrons_eV": 3.94, "least_unscreened_plasma_energy_over_polarisations_eV": 3.04, "polarisation_of_plasmon_and_onset": "across c", "lowest_plasmon_eV": 16.28, "interband_onset_eV": null, "reflectance_percent": {"450 nm": 46, "550 nm": 42, "633 nm": 41, "650 nm": 41}, "permittivity_at_633_nm": {"ε1": 8.0, "ε2": 13}, "interband_ε2": {"0.5 eV": 33, "0.75 eV": 15, "1 eV": 11, "1.25 eV": 10, "1.5 eV": 11, "2 eV": 13, "3 eV": 15, "5 eV": 10}, "colour_CIELAB": {"L*": 71, "a*": 0, "b*": -4, "C*": 4}, "sunlight_absorbed_by_an_opaque_piece_percent": 54, "daylight_through_a_10_nm_film_percent": 31, "width_of_hyperbolic_range_eV": 0.0, "absorption_of_a_small_sphere_in_water_um2_per_um3": {"400 to 700 nm": 12, "700 to 1350 nm": 8.2}, "mean_interband_ε2_from_800_to_2500_nm": 14}, "structure": {"origin_choice": 2, "cell": {"a": 5.827, "c": 11.689}, "sites": [["Sc", "4a", 0, 0.75, 0.125], ["Zr", "4b", 0, 0.25, 0.375], ["Sb", "8e", 0, 0.25, 0.1236]], "relaxed_in": "r²SCAN+rVV10", "starting_structure": "a calculated one from the Alexandria database"}, "ground_state": {"method": "r²SCAN+rVV10", "program": "dft", "energy_above_hull_meV_per_atom": 53, "magnetic_order": "none"}, "notes_on_the_results": {"notes": ["The free electrons' plasma energy is 3.94 eV (4.3 across c and 3.0 along c). The plasmon is given for light polarised across c, where the crystal conducts best. That polarisation's ε₁ first rises through zero at 1.07 eV, but with an ε₂ of 11 that is too damped to count as a plasmon. The lowest zero that is sharp, or has little loss, is the plasmon at 16.28 eV.", "Up to 8 eV, the mean ε₂ of the transitions between bands has local peaks of 16 at 2.8 eV and 7.9 at 6.8 eV. For light polarised across c, the ε₂ of the transitions between bands is already over 1 at 0.3 eV, the lowest energy that is looked at, so no onset is given. A clear window, in which it stays under 1 just above the plasmon, is looked for only where the plasmon lies under 5 eV.", "Between 0.5 and 5 eV, a small sphere of it in water absorbs with its most prominent peak at 1.10 eV, where its cross-section for each volume is 9.1 μm² per μm³ and ε is 0.70 + 11i for the polarisation that absorbs most. By 5 eV that cross-section has risen further, to 50. The sphere's plasmon needs ε₁ near −3.5 and a small ε₂.", "From 6.16 eV to 6.52 eV, ε₁ is negative for one polarisation and positive for another, and that is the widest of several such stretches. But to count as hyperbolic it has to be larger in size than ε₂ in both, and no such range is 0.05 eV wide. Within that stretch it comes nearest at 6.27 eV, where ε is −0.53 + 6.0i across c and 0.53 + 6.0i along c."]}, "run_times": {"this_property": ["r²SCAN+rVV10 single point with independent-particle optics (8 atoms, 288 k-points, 144-point k-mesh for the optics, 132 bands, k·p interpolation between the k-points): 1.9 min on 4 vCPUs (Intel Xeon)."]}}